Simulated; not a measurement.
{"property": "capture of carriers at a defect's level", "host": "4H-SiC", "formula": "SiC", "space_group": "P6_3mc", "defect": "As on a site of Si next to an interstitial H", "symbol": "As_Si–H_i", "level": "(+1/0)", "lies_on": "the quasi-cubic site of Si", "method": "Every value is calculated by DFT, and not measured, in our plane-wave PAW DFT code. Each is under its method's name: the screened hybrid HSE06; DD-r²SCAN, which is r²SCAN with a share of 1/ε∞ = 0.151 of unscreened exact exchange; the middle-range hybrid HISS; or plain r²SCAN, whose gap is too narrow. The cell has 160 sites, on r²SCAN's lattice, with a shifted 2×2×2 k-mesh and smooth cutoffs centred on 480 eV (HSE06 and HISS) and 510 eV (DD-r²SCAN and r²SCAN). Each charge's start came from a search of many sites, shapes and spins in r²SCAN and HSE06, on an earlier build. HSE06 relaxed those starts. To find two states that a downhill path joins, one charge's structure is then given the other charge and relaxed. Each method relaxed both states at those spins, and followed each along the line through the minima, with closed shells kept unpolarised. Lower electronic states were searched for at both minima's structures, and not at the other points. The points take a looser SCF tolerance than the default, which moved a test's energy by under 0.2 meV. Where the carrier leaves its orbital on the defect, the difference of the two curves is extended as a straight line. Levels have Kumagai and Oba's correction (Phys. Rev. B 89, 195205), and count from that method's own band edges. The ions beyond the cell are added, as a second vibration that a point charge displaces, to the relaxation energies, Huang–Rhys factors, light, barriers and cross-sections. Cross-sections follow Alkauskas, Yan and Van de Walle (Phys. Rev. B 90, 075202), on each method's anharmonic curves. All take HSE06's electron–phonon coupling with the bands within 26 meV of the edge, uncorrected for the cell's charge, and a point charge's Sommerfeld factor at HSE06's harmonic mean mass. That analysis is by our own code. There is no spin–orbit coupling, dispersion term, vibrational entropy or narrowing of the gap by vibrations.", "lab_check": {"result": "This kind missed most of the marks that were set before it was compared with measurements. Only its levels passed. The figures are HSE06's, mostly for Si, Ge and GaN, and no gate oxide or silicon nitride was checked.", "levels": "Passed in HSE06 and DD-r²SCAN, and missed in the other two. 55 of 57 were found, and missed by 0.13 eV on average (10% of the gap), and by up to 0.67. DD-r²SCAN's missed by 0.13, HISS's by 0.18 and r²SCAN's by 0.28. Differences within a host missed by 0.14 eV, which is 90% of their mean size, though those over 0.2 eV had the right sign in 93% of pairs. The only three in oxides (Ga₂O₃ and ZnO) were all about 0.4 eV too shallow (34 to 71% of their depth). HSE06's gaps of GaN and AlN are 8% too narrow, and the other hybrids' 5 to 16% too wide. Oxides' gaps may be further off.", "relaxation_energies": "Missed. 20 were too large by 0.17 eV on average (53% of the measured mean), as an offset and not a factor, and the other hybrids' were larger still. In GaN about 0.07 eV of that comes from how the measured ones are defined. Changes within a host were good to 28%, and those over 0.1 eV had the right sign in 96% of pairs. Ten phonon energies were 37% too low, largely as they leave out the ions beyond the cell.", "light": "Missed. All 16 energies were too low, by 0.45 eV on average (17%; DD-r²SCAN's missed by 12% and HISS's by 11%) and by up to 1.3 in ZnO, though changes over 0.2 eV within a host all had the right sign. Ten widths in GaN were within 11% on average, but their order was unreliable.", "cross_sections": "Missed badly. 30 of 44 got a value. The 16 that release under three times their relaxation energy were off by a median factor of 10, and by up to 10⁵. The other 14 were off by a median factor of about 6,000, and by up to 10¹⁰ or more, nearly all too low, as were all 7 at attractive centres.", "barriers": "Missed. The cross-sections' own had a value for only 11, which missed by 0.02 eV on average, or as much as their size. Of the 16 classical barriers on the curves, 8 were under 0.1 eV, and the rest were 0.12 to 2.3 eV. So a high barrier or a small cross-section here doesn't show that the real capture is slow."}, "known_error": "A random sample, of 69 levels of 25 defects, was repeated in HSE06 in a cell about twice as large, at one k-point. In gaps over 2 eV the levels moved by 0.3% of the gap on average, the relaxation energies by 1.5% of their mean and the barriers by 5% of theirs. In narrower gaps those were 1.3%, 7% and 27%, the last mostly in a few cases. Cross-sections typically moved under twofold, but at worst by over 10⁵ (in Ge). By the later, fuller set of those repeats, about one in nine distances between the minima, and one in seven Huang–Rhys factors, moved by 10% or more. Searching 26 crossings in all coordinates changed their barriers by about 20% of their mean, and lowered 5 by over 0.1 eV. In a small cell, VASP's HSE06 repeated 172 sums of the two relaxation energies to 0.3% of their mean in the wider gaps, and to 0.5% in the narrower. In one more it ended in another electronic state, and was 55% higher. A barrier that rests on an extended curve is rough. Searching 61 defects again, with three times the random moves, found a lower state at 7 of their 183 stable charges (4%).", "definitions": "Q is the mass-weighted distance along the straight line from the higher charge's minimum (x = 0) to the lower's (x = 1). A charge's relaxation energy is its energy at the other's structure above its own minimum. Its phonon energy is from the cell's curvature along Q about that minimum, and its Huang–Rhys factor counts the phonons in its relaxation. A barrier on the curves is the least classical energy at which the two states meet, with the carrier at its band's edge. Tunnelling or a crossing off the line can make a real activation energy far lower, and a repulsive centre's field adds to it. Marcus's is (released − λ)²/4λ, for the mean relaxation energy λ, where the two are within twofold. A capture is inverted if it releases more than the final charge's relaxation energy. Light's energies are vertical ones, between the level and that band's edge. They're given where they lie in the gap and both charges keep the carrier on the defect, and don't show that it glows. A width is at half height, for a Gaussian. It takes one vibration along the line for all those in the cell, and so is narrower than they would give wherever soft and stiff ones both take part. A cross-section is for direct capture by many phonons alone, into one final structure, and is the coefficient over √(3kT/m), with the density-of-states mass. It leaves out capture through excited or hydrogen-like states, other vibrations, Auger capture and light, so a real one can be far larger. The carrier is taken to be in its band, though many oxides trap holes by themselves. A host's atom between the sites, with an empty site beside it, has sometimes just swung aside by about 1 Å, with its bonds whole. A small v is a vacancy.", "notes_with_values_in_HSE06_unless_they_name_another_method": ["Some of these results are doubtful; see the notes after them."], "band_gap_eV": {"HSE06": 3.14, "DD-r²SCAN": 3.5, "HISS": 3.68, "r²SCAN": 2.61}, "level_above_valence_band_eV": {"HSE06": 1.32, "DD-r²SCAN": 1.51, "HISS": 1.61, "r²SCAN": 1.0}, "distance_between_the_minima_u½Å": {"HSE06": 1.39, "DD-r²SCAN": 1.38, "HISS": 1.4, "r²SCAN": 1.35}, "longest_move_of_an_atom_Å": {"HSE06": 0.26, "DD-r²SCAN": 0.25, "HISS": 0.25, "r²SCAN": 0.25}, "part_of_each_relaxation_energy_from_ions_beyond_the_cell_eV": 0.09, "states": [{"charge": 1, "net_spin_μB": 1, "structure_in_HSE06": "One H lies between the sites, with 1 C at 1.13 Å. One As lies on a 4-fold site of Si, with 4 C at 1.92 to 2.38 Å. Those two atoms are 3.51 Å apart.", "relaxation_energy_eV": {"HSE06": 0.61, "DD-r²SCAN": 0.62, "HISS": 0.65, "r²SCAN": 0.58}, "phonon_energy_meV": {"HSE06": 47, "DD-r²SCAN": 48, "HISS": 48, "r²SCAN": 47}, "Huang_Rhys_factor": {"HSE06": 12.0, "DD-r²SCAN": 12.0, "HISS": 12.0, "r²SCAN": 11.0}}, {"charge": 0, "net_spin_μB": 0, "structure_in_HSE06": "One H lies between the sites, with 1 C at 1.12 Å. One As lies on a 4-fold site of Si, with 3 C at 1.95 to 1.97 Å. Those two atoms are 3.68 Å apart.", "relaxation_energy_eV": {"HSE06": 0.62, "DD-r²SCAN": 0.63, "HISS": 0.66, "r²SCAN": 0.58}, "phonon_energy_meV": {"HSE06": 50, "DD-r²SCAN": 50, "HISS": 51, "r²SCAN": 49}, "Huang_Rhys_factor": {"HSE06": 11.0, "DD-r²SCAN": 11.0, "HISS": 12.0, "r²SCAN": 11.0}}], "electron_capture": {"reaction": "As_Si–H_i(+1) + e⁻ → As_Si–H_i(0)", "centre": "attractive", "energy_released_eV": {"HSE06": 1.82, "DD-r²SCAN": 1.99, "HISS": 2.07, "r²SCAN": 1.61}, "Marcus's_barrier_eV": {"HSE06": 0.59, "DD-r²SCAN": 0.74, "HISS": 0.77, "r²SCAN": 0.46}, "emitted_light_eV": {"HSE06": 1.2, "DD-r²SCAN": 1.36, "HISS": 1.41, "r²SCAN": 1.03}, "its_width_at_0_K_eV": {"HSE06": 0.44, "DD-r²SCAN": 0.44, "HISS": 0.45, "r²SCAN": 0.42}, "absorbed_light_that_frees_the_carrier_eV": {"HSE06": 2.42, "DD-r²SCAN": 2.61, "HISS": 2.72, "r²SCAN": 2.19}, "doubts_on_the_cross_section": "An attractive centre often captures much faster through its hydrogen-like states.", "direct_multiphonon_cross_section_at_300_K_cm²": {"HSE06": 7.1e-19, "DD-r²SCAN": 4.2e-20, "HISS": 2.7e-20, "r²SCAN": 6.5e-18}, "its_range_among_the_hybrids_in_decades": 1.4, "in_HSE06": {"coupling_eV_per_u½Å": 0.044, "coupling_taken_at": "As_Si–H_i(0)", "Sommerfeld_factor_at_300_K": 9.5, "coefficient_at_300_K_cm³_per_s": 1.4e-11, "cross_section_cm²": {"150 K": 5.1e-19, "450 K": 1.7e-18}, "its_activation_energy_near_300_K_eV": 0.04}}, "hole_capture": {"reaction": "As_Si–H_i(0) + h⁺ → As_Si–H_i(+1)", "centre": "neutral", "energy_released_eV": {"HSE06": 1.32, "DD-r²SCAN": 1.51, "HISS": 1.61, "r²SCAN": 1.0}, "barrier_on_the_curves_eV": {"r²SCAN": 0.09}, "Marcus's_barrier_eV": {"HSE06": 0.21, "DD-r²SCAN": 0.32, "HISS": 0.35, "r²SCAN": 0.07}, "emitted_light_eV": {"HSE06": 0.72, "DD-r²SCAN": 0.89, "HISS": 0.96, "r²SCAN": 0.42}, "its_width_at_0_K_eV": {"HSE06": 0.43, "DD-r²SCAN": 0.44, "HISS": 0.45}, "absorbed_light_that_frees_the_carrier_eV": {"HSE06": 1.95, "DD-r²SCAN": 2.14, "HISS": 2.27, "r²SCAN": 1.58}, "direct_multiphonon_cross_section_at_300_K_cm²": {"HSE06": 2.1e-16, "DD-r²SCAN": 2.8e-17, "HISS": 1.4e-17, "r²SCAN": 3.4e-15}, "its_range_among_the_hybrids_in_decades": 1.2, "in_HSE06": {"coupling_eV_per_u½Å": 0.053, "coupling_taken_at": "As_Si–H_i(+1)", "Sommerfeld_factor_at_300_K": 1.0, "coefficient_at_300_K_cm³_per_s": 2e-09, "cross_section_cm²": {"150 K": 1.8e-16, "450 K": 3.3e-16}, "its_activation_energy_near_300_K_eV": 0.02}}, "agreement_between_methods": {"the_level_lies": {"in the gap's lower half": "HSE06, DD-r²SCAN, HISS and r²SCAN"}, "the_lower_barrier_on_the_curves_is": {"the hole's": "HSE06, DD-r²SCAN, HISS and r²SCAN"}, "the_electron's_capture_is": {"inverted": "HSE06, DD-r²SCAN, HISS and r²SCAN"}, "the_hole's_capture_is": {"inverted": "HSE06, DD-r²SCAN, HISS and r²SCAN"}, "range_of_λ_among_the_hybrids_as_percent_of_its_mean": 6}, "atoms_in_HSE06": {"orbital_that_takes_the_carrier": "By Löwdin's projections at x = 0.5 and one k-point, which can make like atoms differ, it has 44% on As1 (mostly p), 8% on H1 (mostly s), 6% on C4 (mostly p) and 5% on C1 (mostly s), and 3% on the half of the atoms that is furthest from the defect.", "bonds_and_near_distances_that_change_most_Å_from_+1_to_0": ["C1–As1 2.381 → 2.562", "Si1–C1 1.872 → 1.816", "C2–As1 1.916 → 1.969", "C3–As1 1.916 → 1.969", "Si7–C4 1.891 → 1.844", "Si6–C2 1.894 → 1.857"], "columns": "atom | place at x = 0, in Å from the defect's middle | move to x = 1, in Å | moments at x = 0 and 1, in μB | Bader charges likewise", "nearest_atoms": ["H1 | -1.41 -0.81 -0.65 | -0.17 -0.10 -0.15 | 0.06 0.00 | 0.02 -0.09", "As1 | 1.41 0.81 0.65 | -0.07 -0.04 0.01 | 0.34 0.00 | 1.19 0.92", "C1 | -0.52 -0.30 -0.17 | -0.20 -0.11 -0.12 | 0.09 0.00 | -2.15 -2.14", "C2 | 1.35 2.60 -0.03 | 0.03 0.02 0.01 | 0.05 0.00 | -2.35 -2.43", "C3 | 2.93 -0.14 -0.03 | 0.03 0.01 0.01 | 0.05 0.00 | -2.35 -2.43", "C4 | 1.35 0.78 2.57 | 0.04 0.03 0.04 | 0.06 0.00 | -2.36 -2.47", "Si1 | -0.21 -0.12 -2.01 | -0.02 -0.01 -0.01 | 0.03 0.00 | 2.87 2.88", "Si2 | -1.82 0.80 0.62 | 0.00 -0.03 -0.03 | 0.02 0.00 | 2.87 2.86", "Si3 | -0.22 -1.98 0.62 | -0.03 0.01 -0.03 | 0.02 0.00 | 2.87 2.86", "C5 | -3.34 -0.11 -0.01 | -0.04 0.00 0.00 | 0.01 0.00 | -2.84 -2.84", "C6 | -1.77 -2.83 -0.01 | -0.02 -0.04 0.00 | 0.01 0.00 | -2.84 -2.84", "Si4 | -1.75 -2.80 -1.92 | 0.00 0.00 0.01 | 0.01 0.00 | 2.84 2.84", "Si5 | -3.30 -0.11 -1.92 | 0.00 0.00 0.00 | 0.01 0.00 | 2.84 2.84", "Si6 | 2.90 3.46 0.61 | 0.00 0.00 0.00 | 0.02 0.00 | 2.87 2.88", "Si7 | 2.91 1.68 3.15 | 0.01 0.01 0.01 | 0.03 0.00 | 2.86 2.88"]}, "curves_in_HSE06": {"columns": "x | Q in u½Å | the cell's energy in eV above its own minimum, of As_Si–H_i(+1) | of As_Si–H_i(0). Brackets mark a point that the curve leaves out, as one charge's electrons are changing their state there or before it, and a dash one that wasn't obtained.", "points": ["-2.36 | -3.29 | 2.607 | (4.452)", "-1.71 | -2.37 | 1.387 | 3.117", "-0.52 | -0.72 | 0.137 | 1.161", "0.00 | 0.00 | 0.000 | 0.532", "0.25 | 0.35 | 0.033 | 0.306", "0.50 | 0.70 | 0.130 | 0.138", "0.75 | 1.04 | 0.293 | 0.035", "1.00 | 1.39 | 0.520 | 0.000", "1.50 | 2.09 | 1.156 | 0.146", "2.01 | 2.80 | 2.017 | 0.607", "2.52 | 3.51 | (2.951) | 1.405", "3.06 | 4.26 | – | 2.605"]}, "host_crystal": {"primitive_cell_Å": ["3.0779 0.0000 0.0000", "-1.5390 2.6655 0.0000", "0.0000 0.0000 10.0772"], "supercell_matrix": [[0, 4, 0], [2, -1, -1], [-5, -2, 0]], "nearest_image_Å": 12.3, "means_over_directions_in_r²SCAN": {"optical_permittivity": 6.64, "static_permittivity": 10.0, "mean_longitudinal_optical_phonon_meV": 121}, "masses_of_one_band_and_valley_in_HSE06": {"electron": {"density_of_states": 0.35, "harmonic_mean": 0.34}, "hole": {"density_of_states": 1.6, "harmonic_mean": 0.68}}}, "notes_on_the_results": {"notes_with_values_in_HSE06_unless_they_name_another_method": ["As_Si–H_i(+1) is never the lowest charge (a negative U), by at least 0.57 eV: +2 and 0 are equal at 1.38 eV from the valence band's edge, though their lowest states and its own aren't all on one kind of site.", "This As_Si–H_i(0) lies 0.51 eV above the lowest that was found at that charge, and so is metastable. The level between the two charges' lowest states is at 0.81 eV from the valence band's edge."]}, "run_times": ["HSE06 relaxation and search for lower electronic states in our DFT code, 4 runs (161 atoms): 28 to 31 s each on one H100.", "HSE06 in our DFT code: both charges' relaxations, the points of both curves, and the searches for lower electronic states (161 atoms): 220 s on one H100.", "HSE06 relaxation of the perfect supercell, and band edges in the primitive cell, in our DFT code (160 atoms): 14 s on one H200.", "HSE06 electron–phonon couplings with the band edges in our DFT code (161 atoms): 150 s on one H100.", "DD-r²SCAN in our DFT code: both charges' relaxations, the points of both curves, and the searches for lower electronic states (161 atoms): 281 s on one H100.", "DD-r²SCAN relaxation of the perfect supercell, and band edges in the primitive cell, in our DFT code (160 atoms): 15 s on one H200.", "HISS in our DFT code: both charges' relaxations, the points of both curves, and the searches for lower electronic states (161 atoms): 248 s on one H100.", "HISS relaxation of the perfect supercell, and band edges in the primitive cell, in our DFT code (160 atoms): 38 s on one H200.", "r²SCAN in our DFT code: both charges' relaxations, the points of both curves, and the searches for lower electronic states (161 atoms): 1,176 s on 32 vCPUs (AMD EPYC 9755).", "r²SCAN relaxation of the perfect supercell, and band edges in the primitive cell, in our DFT code (160 atoms): 17 s on 32 vCPUs (AMD EPYC)."]}